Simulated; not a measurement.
{"property": "core-level binding energies and their shifts (XPS)", "molecule": "Me2S", "molecule_name": "dimethyl sulfide", "structure_from": "One conformer of a single free molecule, which r²SCAN+rVV10 in our DFT code relaxed from the learned potential OrbMol's. Some such vapours are largely dimers, and some of these compounds may never have been made.", "definition": "A binding energy is the energy that takes one electron out of that atom's core shell, with the other electrons relaxed and the nuclei held, as in the main line of an X-ray photoelectron spectrum (XPS). It counts from the vacuum level. A shift is this line less the other, so that a positive one is a higher binding energy. Its initial-state part is the change in the depth of the shell's Kohn–Sham level without a hole, and its final-state part is the rest, which is negative where the hole is better screened. Satellites, multiplets and vibrations are left out.", "method": "Plane-wave PAW DFT in VASP 6.6.1, in r²SCAN, HSE06, RPBE and PBEsol, all on that one structure, with a cutoff of 450 eV, real-space projectors, Gaussian smearing of 0.05 eV and a cube 15 Å wide, with the Coulomb kernel cut off. The PAW files are C, S_GW and H. Each energy is the difference of two self-consistent total energies, with and without the hole (ΔSCF). The hole is spherical and has no spin, and the rest of the core is frozen. The runs have no spin. The electron leaves the molecule. With a hole the bands' fillings are held, with few or no empty bands, so VASP's warnings of too few bands and of their order are expected. The energy is minimised until a step gains under 3 meV, or for at most 40 steps (twice, if those still gain over 30), in PBEsol from the ground state's orbitals, and then in each other functional from the last one's. That aims at the state which grows out of the ground state, though where the hole pulls an empty level down, electrons can drift into it. Charges are Bader's, from critic2, and count the hole's own. They're only a rough guide to a shift, since a hole makes its atom's basin swell, and the border between two atoms of one element moves easily.", "scale": "The calculation gives only differences, so each functional is made to match one measured line of each element, which no shift depends on: C 1s at 290.84 eV in CH4 gas (as given by Wang and Chong, 2025); S 2p3/2 at 170.2 eV in H2S gas (as given by Jolly, 1980).", "known_errors": "Our lab check was on free molecules. r²SCAN missed 90 measured shifts between two gases or two atoms of one by 0.14 eV on average, or 7% of their mean size (HSE06 by 0.16 eV, RPBE by 0.21 eV and PBEsol by 0.17 eV), and by 0.8 at most, and had the right sign in 86 of the 86 of 0.2 eV or more. That met our own marks. On the molecules by which we chose the PAW files, r²SCAN's shifts differed on average from those of all-electron PySCF, whose whole core relaxes, by 0.05 eV for C (1%; 10 molecules; 0.03 eV in the final-state part alone) and 0.29 eV for S (6%; 6 molecules; 0.05 eV in the final-state part alone). A line also depends on its structure: bonds 0.02 Å shorter moved one molecule's Hf 4f by 0.22 eV.", "second_code": "PySCF repeated the shifts on the same structures, also with a spherical hole that has no spin, but always in the line's own shell, and with the whole core relaxed. Its r²SCAN has all electrons, scalar relativity (X2C), and Dyall's triple-zeta basis, with its core functions on the hole's atom. That missed 84 of our check's measured shifts by 0.14 eV on average, or 7%, where VASP's r²SCAN missed them by 0.13. Its CCSD(T) correlates the valence of a Hartree–Fock state, in which our own script holds the hole as a fixed potential. It has no relativity, and def2-TZVP, which is uncontracted on the hole's atom. That missed 59 of our check's measured shifts by 0.07 eV on average, or 3%, where VASP's r²SCAN missed them by 0.10.", "lines": [{"line": "C 1s", "atom": "C1", "which_is": "C bonded to 3 H and S", "atoms_like_it_with_itself": 2, "bond_lengths_ang": {"H": [1.09, 1.09, 1.09], "S": [1.8]}, "binding_energy_eV": {"r²SCAN": 291.23, "HSE06": 291.23, "RPBE": 291.16, "PBEsol": 291.23}, "shifts": [{"from": "free CH4's C bonded to 4 H", "eV": {"r²SCAN": 0.39, "HSE06": 0.39, "RPBE": 0.32, "PBEsol": 0.39}, "initial-state_part_in_r²SCAN_eV": 1.17, "final-state_part_in_r²SCAN_eV": -0.78}], "that_shift_in_PySCF": {"eV": {"r²SCAN": 0.38, "CCSD(T)": 0.34}}, "in_r²SCAN": {"bader_charge_without_and_with_the_hole_e": [-0.05, -1.13]}}, {"line": "S 2p3/2", "atom": "S2", "which_is": "S bonded to 2 C", "atoms_like_it_with_itself": 1, "bond_lengths_ang": {"C": [1.8, 1.8]}, "binding_energy_eV": {"r²SCAN": 168.92, "HSE06": 168.95, "RPBE": 168.92, "PBEsol": 169.01}, "shifts": [{"from": "free H2S's S bonded to 2 H", "eV": {"r²SCAN": -1.28, "HSE06": -1.25, "RPBE": -1.28, "PBEsol": -1.19}, "initial-state_part_in_r²SCAN_eV": -0.56, "final-state_part_in_r²SCAN_eV": -0.72}], "that_shift_in_PySCF": {"eV": {"r²SCAN": -1.28, "CCSD(T)": -1.22}}, "in_r²SCAN": {"bader_charge_without_and_with_the_hole_e": [0.01, 0.06]}}], "agreement_of_the_functionals": {"shifts_whose_sign_they_agree_on": 2, "shifts_whose_sign_they_disagree_on": 0, "their_mean_span": "0.08 eV, or 10% of the shifts' mean size"}, "structure": {"about": "In Å. The atoms with lines are numbered.", "atoms": ["C1 0.00 0.00 0.00", "S2 1.35 0.14 1.19", "C 2.73 -0.25 0.10", "H 2.80 0.48 -0.71", "H 3.63 -0.20 0.70", "H 2.63 -1.25 -0.31", "H -0.06 -1.01 -0.41", "H 0.12 0.72 -0.81", "H -0.92 0.21 0.53"]}, "run_times": ["a molecule's ground state and core hole in PySCF, in r²SCAN, 2 runs (9 atoms): 66 to 77 s each on 16 vCPUs (AMD EPYC).", "a molecule's ground state and core hole in PySCF, in CCSD(T), 2 runs (9 atoms): 72 to 74 s each on 16 vCPUs (AMD EPYC, Intel Xeon)."]}